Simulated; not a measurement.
{"formula": "TiAgIn", "space_group": "Cmcm", "property": "magnetic ground state among collinear orders", "method": {"name": "r²SCAN", "program": "dft", "known_error": "On metals with no moment on V to Ni or in an f shell in our tests, it told rightly whether a magnet has a net moment or is an antiferromagnet in 4 of 7, gave moments to 7 of 18 that have no magnetic order, and made weak magnets' moments several times too large. Its competing phases and elements may have used any of our builds. Put on one zero, their energies agreed within 0.13 meV per atom in nine of ten, but about one magnetic run in fifty ended in another state."}, "notes": ["The moments are spins alone, and a site's is that within a sphere whose radius is about 0.4 of its atom's shortest bond."], "caution": "Some of these results are doubtful; see the notes after them.", "structure": {"cell": {"a": 4.292, "b": 12.21, "c": 4.23}, "sites": [["Ti", "4c", 0, 0.0822, 0.25], ["Ag", "4c", 0, 0.7504, 0.25], ["In", "4c", 0, 0.4089, 0.25]], "relaxed_in": "r²SCAN", "starting_structure": "a calculated one from the Alexandria database"}, "values": {"magnetic_order": "antiferromagnetic", "kind_of_order_is_decided_in_this_method": true, "net_moment_μB_per_formula_unit": 0.0, "site_moments_μB": {"Ti": [0.65, -0.65]}, "list_of_orders": [{"order": "the ground state's order (spins opposed in half of the Ti–Ti pairs at 2.93 Å, none at 4.28 Å and none at 6.46 Å)", "energy_meV_per_magnetic_atom": -15.0}, {"order": "spins opposed in all of the Ti–Ti pairs at 2.93 Å, none at 4.28 Å and none at 6.46 Å", "energy_meV_per_magnetic_atom": -9.4}, {"order": "spins opposed in half of the Ti–Ti pairs at 2.93 Å, half at 4.28 Å and 1/4 at 6.46 Å", "energy_meV_per_magnetic_atom": -8.9}, {"order": "spins opposed in none of the Ti–Ti pairs at 2.93 Å, all at 4.28 Å and half at 6.46 Å (0.8 μB on Ti)", "energy_meV_per_magnetic_atom": -8.4}, {"order": "no moments", "energy_meV_per_magnetic_atom": 0}]}, "ground_state": {"method": "r²SCAN", "program": "dft", "energy_above_hull_meV_per_atom": 64}, "notes_on_the_results": {"notes": ["By their coarse meshes of k-points, the list's energies can be several meV off.", "Spins are opposed in half of the Ti–Ti pairs at 2.92 Å. The spins form (001) layers 2.1 Å apart, two up and two down. Only some starts reach its moments, and DFT often gives such a metal moments that the real one lacks, so this one's may not be real.", "This is the lowest state found from 13 collinear starts. The list's distances and energies, per Ti, are from rougher runs with fewer k-points, on the structure relaxed from parallel spins. With the two compared states relaxed and with the full k-points, this state lies 19.1 meV per Ti below the state without moments. The list leaves out further states, from −8.3 up.", "In its magnetic order, a distortion strains the crystal by up to 0.5%, which is averaged out in the structure that is given."]}}